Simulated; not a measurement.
{"what": "The least recoil energy that knocks AlBr₃ off a surface, as in sputtering and in the ion step of plasma atomic layer etching", "surface": "bare Al(111), then modified (added Br: 12 in the cell, or 14.5 per nm²)", "kick": "It's given to the group AlBr₃, led by its Al, along the outward normal. All its atoms get the same velocity, whereas a real collision usually hits one. Of a recoil of the Al alone, only 10% would be the motion of the group as a whole, so its threshold could be quite different.", "series": "Other records change the material, its ending, the modifier, its coverage, the kicked atoms or the angle.", "method": "Born–Oppenheimer molecular dynamics in plane-wave PAW DFT, with r²SCAN in VASP, a cutoff of 400 eV and no dipole correction. It has a shifted 2×2 mesh, Gaussian smearing of 0.2 eV, whose free energy it follows, and the PAW files Al and Br.", "search": "The kicked atoms are given one common velocity, and the rest start still, at 0 K. Velocity Verlet moves them on VASP's forces, with no thermostat and a time step that keeps each move under about 0.1 Å. As bonds stretch, the electrons are solved again from spin-polarised starts, and a lower state is taken. A trial near the threshold then goes back to about where that state became the lower. The energy that it still gains is added to the outward motion of the kicked atoms and their ligands. A trial ends once the leading atom has turned back, or has come clear, with whatever it carries, by 2.5 Å more than the covalent radii's sum and at least 4 Å, or by 0.8 Å less once it's over the whole slab and pulled by under 0.2 eV/Å. One that does neither in 1.6 ps or 700 steps, or that nears the slab's next image, counts as not leaving. One that is clear counts as leaving if it has energy to spare. That is its kinetic energy along the normal, less the binding that remains and the numerical drift of the total energy, of which a hot molecule, or one with atoms that weren't kicked, is charged only its rise's share. The binding comes from the slab and the fragment calculated apart, each neutral and as it stands. Kicks are tried until one that takes it off and one that doesn't lie within 6%. That assumes that a stronger kick never does less, which can fail where the atom runs into others or can take them with it. Where that seemed likely, a weaker kick was tried too.", "limits": "This is one site and one direction, and counts only the first flight. What leaves is taken to be neutral, and the electrons stay in their lowest state that was found. Their total spin is free to change, which a real flight may be too quick for, and would then cost more. There are no vibrations, which would spread the threshold, and no spin–orbit coupling, which would lower it for a heavy open-shell atom. It isn't the ion energy at which sputtering begins, since an ion passes on only part of its energy, and that has to be turned outwards.", "check_against_measurements": "Three thresholds in r²SCAN were checked against electron-beam damage. A threshold's largest part is the energy to free an atom, which was checked by 24 elements' cohesive energies, without zero-point or spin–orbit terms. In r²SCAN those are a mean of 0.36 eV (6%) off, and the differences between elements 0.51 eV (25%), of which 94% have the right sign. The three thresholds meet the marks that were set beforehand, but those differences miss theirs, of 20%, so a comparison between elemental solids is rough. Al's own cohesive energy is 3.61 eV, 6.5% over the measured one (Kittel, 2005). Its bonds to other elements weren't checked.", "slab": "Al₆₀Br₁₂, over 83 Å². The slab was cut from the bulk crystal, with 5 atomic layers. The lowest 2 are held at the bulk's places. The modified layer is the lowest, in r²SCAN+rVV10 in our DFT code, of those that learned potentials proposed after 19,221 trial structures. A plasma leaves a layer that is less ordered, and often thicker. Its lattice is r²SCAN+rVV10's, from our DFT code. Its free atoms were relaxed in r²SCAN in VASP, to a largest force of 0.03 eV/Å.", "threshold_in_r²SCAN": {"eV": 0.396, "between_eV": [0.3875, 0.399], "found": "where the spare energy vanishes, by interpolation", "the_Al_leaves_just_above_it_as": "AlBr₃", "ratio_to_the_frozen_removal_energy": 0.39}, "the_kicked_atoms": {"about": "In r²SCAN, before the kick. Bonds are judged by distance, up to 1.25 times the covalent radii's sum, but none is counted between a compound's cations, and only one for an H on a non-metal. Bader's charges scatter by about 0.1 e between like atoms.", "kicked_mass_Da": 266.7, "depth_of_the_Al_under_the_highest_atom_Å": 0.85, "bonds_to_the_rest_Å": {"Al–Br": [2.56]}, "bonds_within_the_group_Å": {"Al–Br": [2.26, 2.26, 2.26]}, "Bader_charges_e": {"the_kicked_Al": 2.26, "the_whole_group": -0.02, "mean_of_the_atoms_that_hold_it": {"Br": -0.79}}}, "frozen_removal_energy": {"about": "The energy to take the kicked atoms far away with every atom frozen, theirs and the slab's, as single points on the r²SCAN structure. The slab and the free atoms are each neutral, and each the lowest that a few starting spins led to. The other methods start from r²SCAN's electronic states, and only rVV10 has long-range dispersion. Nothing relaxes, so it's more than a desorption energy.", "eV": {"r²SCAN": 1.02, "r²SCAN+rVV10": 1.49, "PBEsol": 0.96, "RPBE": 0.09}, "the_methods": "agree that it costs energy", "spread_eV": 1.41, "spread_%_of_r²SCAN's": 138.4, "moments_in_r²SCAN_μB": {"free AlBr₃": 0, "the slab that is left": 0.0}}, "trials_in_r²SCAN": [{"kick_eV": 0.289, "outcome": "the Al turned back", "after_fs": 374, "steps_calculated": 98, "highest_rise_of_the_group's_centre_Å": 0.55, "drift_of_the_total_energy_%_of_the_kick": -5.7}, {"kick_eV": 0.3294, "outcome": "AlBr₃ hadn't come clear when the time ran out, though any bonds to the slab were stretched far or broken", "after_fs": 1601, "steps_calculated": 413, "highest_rise_of_the_group's_centre_Å": 2.4, "drift_of_the_total_energy_%_of_the_kick": -12.7}, {"kick_eV": 0.3654, "outcome": "AlBr₃ hadn't come clear when the time ran out, though any bonds to the slab were stretched far or broken", "after_fs": 1601, "steps_calculated": 413, "highest_rise_of_the_group's_centre_Å": 2.3, "drift_of_the_total_energy_%_of_the_kick": -38.6}, {"kick_eV": 0.3875, "outcome": "AlBr₃ comes clear, but would fall back", "after_fs": 1087, "steps_calculated": 281, "highest_rise_of_the_group's_centre_Å": 2.25, "binding_that_remains_eV": 0.08, "drift_of_the_total_energy_%_of_the_kick": -6.7}, {"kick_eV": 0.399, "outcome": "AlBr₃ leaves", "after_fs": 888, "steps_calculated": 230, "highest_rise_of_the_group's_centre_Å": 1.97, "binding_that_remains_eV": 0.09, "spare_eV": 0.01, "drift_of_the_total_energy_%_of_the_kick": -17.7}, {"kick_eV": 0.4109, "outcome": "AlBr₃ leaves", "after_fs": 849, "steps_calculated": 220, "highest_rise_of_the_group's_centre_Å": 1.99, "binding_that_remains_eV": 0.08, "spare_eV": 0.01, "drift_of_the_total_energy_%_of_the_kick": -13.3}, {"kick_eV": 0.4621, "outcome": "AlBr₃ leaves", "after_fs": 658, "steps_calculated": 171, "highest_rise_of_the_group's_centre_Å": 1.88, "binding_that_remains_eV": 0.09, "spare_eV": 0.07, "drift_of_the_total_energy_%_of_the_kick": -23.0}, {"kick_eV": 0.6198, "outcome": "AlBr₃ leaves", "after_fs": 538, "steps_calculated": 140, "highest_rise_of_the_group's_centre_Å": 2.21, "binding_that_remains_eV": 0.07, "spare_eV": 0.13, "drift_of_the_total_energy_%_of_the_kick": -6.7}, {"kick_eV": 1.033, "outcome": "AlBr₃ leaves", "after_fs": 405, "steps_calculated": 106, "highest_rise_of_the_group's_centre_Å": 2.67, "kinetic_energy_along_the_normal_eV": 0.51, "binding_that_remains_eV": 0.05, "spare_eV": 0.45, "drift_of_the_total_energy_%_of_the_kick": 1.2}, {"kick_eV": 1.722, "outcome": "AlBr₃ leaves", "after_fs": 226, "steps_calculated": 60, "highest_rise_of_the_group's_centre_Å": 2.17, "kinetic_energy_along_the_normal_eV": 1.12, "spare_eV": 1.09, "drift_of_the_total_energy_%_of_the_kick": -1.2}], "the_slowest_flight_that_left": {"about": "In r²SCAN, after the kick of 0.399 eV. The rise, the kinetic energy and the pull are along the normal, for the centre of mass of the kicked atoms with any ligands that hung on them, less any that have broken away. Their moment is that within the PAW spheres, which hold only part of it.", "columns": ["fs", "rise_Å", "kinetic_energy_eV", "the_cell's_potential_energy_eV", "pull_back_eV_per_Å", "moment_μB"], "rows": [[113.05, 0.5, 0.13, 0.21, 0.65, 0.0], [362.38, 1.01, 0.05, -0.05, -0.02, 0.0], [611.71, 1.5, 0.05, -0.15, 0.0]], "hardest_pull_eV_per_Å": 0.73, "at_a_rise_of_Å": 0.41, "as_AlBr₃_comes_clear": {"angle_from_the_normal_deg": 39, "kinetic_energy_of_its_sideways_motion_eV": 0.02, "kinetic_energy_of_the_slab_eV": 0.24, "largest_move_of_an_atom_of_the_slab_Å": 1.22}}, "tests_of_the_method": {"The frozen removal energy in r²SCAN on a shifted 4×4 mesh": {"eV": 1.02, "difference_eV": 0.0, "difference_%": 0.3}}, "structure": {"about": "In Å, with atoms counted from 0.", "cell": [[9.77, 0.0, 0.0], [-4.885, 8.461, 0.0], [0.0, 0.0, 29.2]], "symbols": ["Al", "Al", "Al", "Al", "Al", "Al", "Al", "Al", "Al", "Al", "Al", "Al", "Al", "Al", "Al", "Al", "Al", "Al", "Al", "Al", "Al", "Al", "Al", "Al", "Al", "Al", "Al", "Al", "Al", "Al", "Al", "Al", "Al", "Al", "Al", "Al", "Al", "Al", "Al", "Al", "Al", "Al", "Al", "Al", "Al", "Al", "Al", "Al", "Al", "Al", "Al", "Al", "Al", "Al", "Al", "Al", "Al", "Al", "Br", "Br", "Br", "Br", "Br", "Al", "Al", "Br", "Br", "Br", "Br", "Br", "Br", "Br"], "positions": [[-1.628, 2.82, 2.0], [-1.628, 5.64, 2.0], [-4.071, 7.051, 2.0], [0.814, 1.41, 2.0], [0.814, 4.23, 2.0], [3.256, 0.0, 2.0], [3.256, 2.82, 2.0], [3.256, 5.64, 2.0], [0.814, 7.051, 2.0], [5.699, 1.41, 2.0], [5.699, 4.23, 2.0], [8.141, 0.0, 2.0], [-0.814, 1.41, 4.303], [-0.814, 4.23, 4.303], [-3.256, 5.64, 4.303], [1.628, 0.0, 4.303], [1.628, 2.82, 4.303], [-0.814, 7.051, 4.303], [4.071, 1.41, 4.303], [4.071, 4.23, 4.303], [1.628, 5.64, 4.303], [6.513, 0.0, 4.303], [6.513, 2.82, 4.303], [4.071, 7.051, 4.303], [-0.008, -0.037, 6.65], [-0.005, 2.792, 6.629], [-2.451, 4.229, 6.644], [-2.447, 7.033, 6.695], [-4.082, 7.028, 9.062], [0.809, 1.414, 8.956], [-1.624, 2.845, 8.995], [-1.627, 5.621, 9.124], [-3.274, 2.907, 11.35], [5.369, -2.253, 15.079], [-5.545, -1.353, 11.318], [-3.246, 0.124, 11.121], [4.872, -2.86, 6.668], [4.866, -0.017, 6.647], [2.441, 1.398, 6.62], [2.439, 4.221, 6.682], [0.814, 4.23, 9.026], [5.719, -1.434, 8.947], [3.287, -0.015, 9.001], [3.215, 2.76, 8.993], [1.665, -0.079, 11.206], [-0.88, -4.366, 11.164], [4.211, -4.145, 11.532], [4.874, 2.822, 6.651], [4.884, 5.624, 6.659], [2.453, 7.019, 6.641], [2.433, 9.84, 6.673], [0.792, 9.907, 8.96], [5.703, 4.246, 9.042], [3.277, 5.654, 9.065], [3.316, 8.438, 9.049], [1.813, 5.686, 11.455], [-0.851, 1.475, 11.378], [1.641, 2.723, 11.406], [2.559, 5.89, 13.986], [4.005, -3.951, 14.18], [4.602, -0.288, 14.137], [5.546, -2.333, 17.287], [10.371, -5.095, 13.873], [10.467, -5.084, 16.435], [10.484, 0.538, 14.788], [10.96, -1.362, 13.451], [11.841, 2.266, 13.988], [10.565, 0.373, 16.99], [6.709, 1.509, 17.036], [8.301, -5.069, 17.083], [1.743, -3.136, 16.915], [8.368, 1.032, 13.919]], "held_atoms": [0, 1, 2, 3, 4, 5, 6, 7, 8, 9, 10, 11, 12, 13, 14, 15, 16, 17, 18, 19, 20, 21, 22, 23], "kicked_atoms": [63, 68, 69, 70], "direction_of_the_kick": [0, 0, 1], "moves_of_over_0.2_Å_by_the_end_of_the_trial_at_0.399_eV": {"Al 32": [0.2, 0.16, -0.21], "Al 33": [0.06, 0.2, 0.26], "Al 34": [0.0, 0.24, -0.06], "Al 44": [0.07, 0.28, 0.12], "Al 45": [-0.11, 0.17, -0.07], "Al 46": [0.01, 0.2, 0.05], "Al 54": [-0.04, 0.13, -0.15], "Al 57": [-0.07, 0.23, 0.01], "Br 58": [-0.07, 0.43, -0.04], "Br 59": [-0.14, 0.51, 0.02], "Br 60": [0.02, 0.35, 1.17], "Br 61": [0.54, -0.66, -0.01], "Br 62": [-0.39, 0.23, -0.78], "Al 63": [0.48, -0.69, 2.47], "Al 64": [-0.05, 0.31, 0.2], "Br 65": [-0.08, 0.37, 0.08], "Br 66": [-0.01, 0.33, 0.46], "Br 67": [0.08, -0.31, 0.08], "Br 68": [0.51, -0.69, 2.15], "Br 69": [0.46, -0.79, 1.49], "Br 70": [0.48, -0.68, 2.12], "Br 71": [-0.06, 0.43, 0.36]}}, "run_times": ["r²SCAN relaxation in VASP (72 atoms): 1,156 s on 32 vCPUs (Intel Xeon).", "single point in VASP (r²SCAN), 11 runs (68 to 72 atoms): 206 to 883 s each on 32 vCPUs (AMD EPYC, Intel Xeon).", "single points of a free atom or molecule in VASP, in several spin states (r²SCAN), 8 runs (4 atoms): 63 to 78 s each on 16 vCPUs (AMD EPYC, Intel Xeon).", "a leg of a r²SCAN trajectory in VASP, 17 runs (72 atoms): 368 to 9,133 s each on 32 vCPUs (AMD EPYC, Intel Xeon).", "single points in VASP (r²SCAN, r²SCAN+rVV10, PBEsol, RPBE), 2 runs (68 to 72 atoms): 345 to 419 s each on 32 vCPUs (AMD EPYC, Intel Xeon).", "single points of a free atom or molecule in VASP, in several spin states (r²SCAN, r²SCAN+rVV10, PBEsol, RPBE) (4 atoms): 87 s on 16 vCPUs (AMD EPYC).", "r²SCAN single point in VASP, with Bader's charges by critic2 (72 atoms): 171 s on 32 vCPUs (Intel Xeon)."]}